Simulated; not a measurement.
{"formula": "Zr3NbS8", "space_group": "R-3m", "property": "magnetic moments under pressure", "method": {"name": "r²SCAN+rVV10, from cells of slightly less and more volume with the shape and atoms relaxed, at 0 K", "program": "dft", "known_error": "In our tests of r²SCAN on three strongly magnetic metals, the net moment's fall with pressure was within 12% of the measured one in two of them, but three times too small in YFe₂, and in 29 crystals whose d ln m/d ln V was 1 or more, another meta-GGA found no magnetic order in half, and typically differed by a factor of two in the rest."}, "notes": ["Its molecules, chains or layers are only weakly bound to one another, so the modulus, and any slope per GPa, is rough."], "caution": "The crystal's structure or ground state is in some doubt; see the notes after the results.", "structure": {"cell": {"a": 7.211, "c": 17.907}, "sites": [["Zr", "9d", 0.5, 0, 0.5], ["Nb", "3b", 0, 0, 0.5], ["S", "6c", 0, 0, 0.2489], ["S", "18h", 0.1622, 0.8378, 0.5815]], "relaxed_in": "r²SCAN+rVV10", "starting_structure": "a calculated one from the Alexandria database"}, "values": {"log_moment_slope_with_log_volume": 4.18, "hydrostatic_bulk_modulus_GPa": 29.1}, "ground_state": {"method": "r²SCAN+rVV10", "program": "dft", "energy_above_hull_meV_per_atom": 53, "magnetic_order": "antiferromagnetic"}, "notes_on_the_results": {"notes": ["With 2% less and more volume (steps of 0.02 in ln V), and the shape and atoms relaxed, in the same magnetic order, the pressure changes by +0.65 and −0.51 GPa, which is a bulk modulus of 29.1 GPa. Each 1% of volume changes a by 0.14% and c by 0.72%.", "The integral of the spin density's size, which is 0.08 μB per atom, changes by −9.29% when squeezed and by +7.45% when stretched, so d ln m/d ln V is 4.18.", "The remaining notes are on the crystal's structure and ground state.", "The crystal's relaxation began in space group C2/m with 12 atoms in the primitive cell, and ended within 0.03 Å of the higher symmetry of space group R-3m.", "DFT often gives a metal weak moments that the real one lacks, so this one's may not be real.", "The ground state's Fermi level lies about 0.4 eV above a gap of about 0.6 eV, with 2 electrons between them for every 24 atoms."]}, "run_times": {"this_property": ["r²SCAN+rVV10 relaxation in a fixed cell, 9 runs (24 atoms, 192 k-points, spin-polarised): from 31 s (1 step) to 71 s (4 steps) on 16 vCPUs, summing to 8.0 min."]}}